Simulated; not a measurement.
{"formula": "HfZrO4", "space_group": "P2_1", "property": "a dopant's or impurity's charge states, levels and formation energy", "of": {"defect": "interstitial W"}, "series": ["Guests between the atoms in HfZrO4 (P2_1)", "W between the atoms in different crystals"], "results": {"r²SCAN": {"method": {"name": "r²SCAN supercell at one k-point, searched from several starting structures in PBEsol, corrected for its size, and set against HSE06's band edges", "program": "VASP 6.6.1 for the supercells and the alignment of the band edges, and our DFT code for the host's permittivities, gap in HSE06 and competing phases, with our own scripts for the search, the relaxations and the size correction", "known_error": "As it's run here, against 10 measured levels of interstitials (all in Si or Ge), this method was 0.08 eV off on average, or 7% of the gap (18% at worst), where guessing mid-gap is 27% off. Any that it didn't find in the gap (2) count as at its edge. That passed our mark. As it's run here, against 33 measured levels of 4d and 5d metals on a site (21 in Si or Ge), this method was 0.18 eV off on average, or 14% of the gap (35% at worst), and mostly too high, where guessing mid-gap is 26% off. Any that it didn't find in the gap (5) count as at its edge. That passed our mark. The tests of the method as it's run here weren't blind: the calculation, and our rules for which values count, were refined after results on those cases had been seen, though nothing was fitted to them. Formation energies were checked only for 8 interstitial 3d metals in Si, and were 0.43 eV (16%) from measured ones on average, and mostly too low.", "formation_energies": "They are VASP's, and aren't shifted to our DFT code's, since no repeat in that code gave one. Only one of the host's elements is set by our DFT code's formation energy of the host. VASP's PAW files here are lighter, and on 247 binary compounds such files' formation energies differed from our DFT code's by 2% on average, but by up to 0.6 eV an ion in oxides."}, "values": {"stable_charges": null, "transition_levels": null, "formation_energy_with_fermi_level_at_valence_band_top_eV": null, "formation_energy_with_fermi_level_in_mid_gap_eV": null}}, "HSE06": {"method": {"name": "HSE06 supercell at one k-point, with the atoms relaxed from where r²SCAN left them after a search in PBEsol, and also from where the other hybrid did, and corrected for its size", "program": "Our DFT code, after the semilocal runs in VASP 6.6.1, with our own scripts for the search, the relaxations and the size correction", "known_error": "As it's run here, against 9 measured levels of interstitials (all in Si or Ge), this method was 0.13 eV off on average, or 12% of the gap (28% at worst), where guessing mid-gap is 26% off. Any that it didn't find in the gap (2) count as at its edge. That missed our pass mark, since it lacked over a fifth of the levels. It gave no value for 1 more. As it's run here, against 33 measured levels of 4d and 5d metals on a site (21 in Si or Ge), this method was 0.12 eV off on average, or 10% of the gap (32% at worst), and mostly too high, where guessing mid-gap is 26% off. Any that it didn't find in the gap (6) count as at its edge. That passed our mark. The tests of the method as it's run here weren't blind: the calculation, and our rules for which values count, were refined after results on those cases had been seen, though nothing was fitted to them."}, "values": {"stable_charges": null, "transition_levels": null}}, "DD-RSH-CAM": {"method": {"name": "DD-RSH-CAM supercell at one k-point, with the atoms relaxed from where r²SCAN left them after a search in PBEsol, and also from where the other hybrid did, and corrected for its size", "program": "Our DFT code, after the semilocal runs in VASP 6.6.1, with our own scripts for the search, the relaxations and the size correction", "known_error": "As it's run here, against 9 measured levels of interstitials (all in Si or Ge), this method was 0.23 eV off on average, or 20% of the gap (54% at worst), and mostly too high, where guessing mid-gap is 26% off. Any that it didn't find in the gap (2) count as at its edge. That missed our pass mark, since it lacked over a fifth of the levels. It gave no value for 1 more. As it's run here, against 31 measured levels of 4d and 5d metals on a site (21 in Si or Ge), this method was 0.17 eV off on average, or 13% of the gap (32% at worst), and mostly too high, where guessing mid-gap is 25% off. Any that it didn't find in the gap (6) count as at its edge. That passed our mark. It gave no value for 2 more. The tests of the method as it's run here weren't blind: the calculation, and our rules for which values count, were refined after results on those cases had been seen, though nothing was fitted to them."}, "values": {"stable_charges": null, "transition_levels": null}}}, "explaining_quantities": {"about": "These are for the first supercell, and the charges that came out stable, except those whose energy is only an estimate. Each functional relaxes from the last one's structure, and stops once it's predicted to gain under 8 meV more (16 in r²SCAN, after its first step), so distances may be a few hundredths of an Å off its own minimum, or still the last one's. One k-point can split bonds that should be equal, by as much as 6% for a soft centre in a narrow gap, and so a splitting of that size doesn't show a real distortion. A guest's move off its site may be false too. Orbitals are Kohn–Sham ones at the supercell's one k-point, which misses the band edges, and count from that functional's own valence-band top with no correction for the cell's charge, so they aren't transition levels. The nearest atoms needn't all be bonded.", "host_band_edges_on_r²SCAN's_structure_with_the_mean_potentials_aligned": {"r²SCAN": {"valence_band_top_eV": 0.0, "conduction_band_bottom_eV": 4.57}, "HSE06": {"valence_band_top_eV": -0.73, "conduction_band_bottom_eV": 4.98}}, "r²SCAN": {"moments_and_shares": "within VASP's atomic spheres", "by_charge": {"+6": {"is_settled": false, "nearest_atoms_Å": {"O": [1.82, 1.84, 1.87, 1.93, 1.96, 2.02]}, "largest_move_of_a_host_atom_Å": 1.19, "the_cell's_moment_μB": 0, "highest_filled_orbital": {"eV": -0.06, "percent_on_the_guest": 0}, "lowest_empty_orbital": {"eV": 2.87, "percent_on_the_guest": 66}}, "+5": {"is_settled": false, "nearest_atoms_Å": {"O": [1.86, 1.93, 1.93, 1.95, 1.98, 2.01]}, "largest_move_of_a_host_atom_Å": 0.89, "the_cell's_moment_μB": 1, "moment_on_the_guest_μB": 0.62, "highest_filled_orbital": {"eV": 1.72, "percent_on_the_guest": 55}, "lowest_empty_orbital": {"eV": 2.76, "percent_on_the_guest": 66}}, "+4": {"is_settled": false, "nearest_atoms_Å": {"O": [1.94, 1.95, 1.95, 2.0, 2.05, 2.09]}, "largest_move_of_a_host_atom_Å": 0.6, "the_cell's_moment_μB": 2, "moment_on_the_guest_μB": 1.31, "highest_filled_orbital": {"eV": 1.69, "percent_on_the_guest": 63}, "lowest_empty_orbital": {"percent_on_the_guest": 53}}, "+2": {"is_settled": false, "nearest_atoms_Å": {"O": [2.04, 2.06, 2.1, 2.12, 2.19, 2.24, 2.31]}, "largest_move_of_a_host_atom_Å": 0.51, "the_cell's_moment_μB": 0, "highest_filled_orbital": {"eV": 1.83, "percent_on_the_guest": 56}, "lowest_empty_orbital": {"eV": 4.04, "percent_on_the_guest": 48}}, "+1": {"is_settled": false, "nearest_atoms_Å": {"O": [2.09, 2.09, 2.09, 2.11, 2.15, 2.22], "Hf": [2.59]}, "largest_move_of_a_host_atom_Å": 0.45, "the_cell's_moment_μB": 1, "moment_on_the_guest_μB": 0.66, "highest_filled_orbital": {"eV": 2.65, "percent_on_the_guest": 62}, "lowest_empty_orbital": {"eV": 3.69, "percent_on_the_guest": 46}}, "0": {"is_settled": false, "nearest_atoms_Å": {"O": [2.09, 2.12, 2.14, 2.14, 2.15, 2.25], "Hf": [2.55]}, "largest_move_of_a_host_atom_Å": 0.5, "the_cell's_moment_μB": 0, "highest_filled_orbital": {"eV": 3.08, "percent_on_the_guest": 54}, "lowest_empty_orbital": {"eV": 4.59, "percent_on_the_guest": 1}}}}, "HSE06": {"moments_and_shares": "Hirshfeld's and Voronoi's, in our DFT code", "by_charge": {"+6": {"is_settled": false, "nearest_atoms_Å": {"O": [1.81, 1.83, 1.86, 1.93, 1.95, 2.01]}, "largest_move_of_a_host_atom_Å": 1.16, "the_cell's_moment_μB": 0, "highest_filled_orbital": {"eV": -0.06, "percent_on_the_guest": 0}, "lowest_empty_orbital": {"eV": 4.07, "percent_on_the_guest": 48}}, "+5": {"is_settled": false, "nearest_atoms_Å": {"O": [1.85, 1.92, 1.92, 1.94, 1.97, 2.0]}, "largest_move_of_a_host_atom_Å": 0.9, "the_cell's_moment_μB": 1, "moment_on_the_guest_μB": 0.56, "highest_filled_orbital": {"eV": 1.96, "percent_on_the_guest": 42}, "lowest_empty_orbital": {"eV": 4.03, "percent_on_the_guest": 48}}, "+4": {"is_settled": false, "nearest_atoms_Å": {"O": [1.92, 1.97, 1.97, 1.98, 2.02, 2.04]}, "largest_move_of_a_host_atom_Å": 0.77, "the_cell's_moment_μB": 2, "moment_on_the_guest_μB": 1.18, "highest_filled_orbital": {"eV": 2.23, "percent_on_the_guest": 50}, "lowest_empty_orbital": {"eV": 4.25, "percent_on_the_guest": 46}}, "+2": {"is_settled": false, "nearest_atoms_Å": {"O": [2.03, 2.05, 2.09, 2.12, 2.19, 2.22, 2.31]}, "largest_move_of_a_host_atom_Å": 0.5, "the_cell's_moment_μB": 0, "highest_filled_orbital": {"eV": 2.26, "percent_on_the_guest": 44}, "lowest_empty_orbital": {"eV": 5.29, "percent_on_the_guest": 31}}, "+1": {"is_settled": false, "nearest_atoms_Å": {"O": [2.07, 2.07, 2.08, 2.11, 2.14, 2.2]}, "largest_move_of_a_host_atom_Å": 0.42, "the_cell's_moment_μB": 1, "moment_on_the_guest_μB": 0.59, "highest_filled_orbital": {"eV": 3.12, "percent_on_the_guest": 48}, "lowest_empty_orbital": {"eV": 4.95, "percent_on_the_guest": 30}}, "0": {"is_settled": false, "nearest_atoms_Å": {"O": [2.07, 2.11, 2.12, 2.13, 2.15, 2.23], "Hf": [2.56]}, "largest_move_of_a_host_atom_Å": 0.47, "the_cell's_moment_μB": 0, "highest_filled_orbital": {"eV": 3.61, "percent_on_the_guest": 42}, "lowest_empty_orbital": {"eV": 5.77, "percent_on_the_guest": 1}}}}, "DD-RSH-CAM": {"moments_and_shares": "Hirshfeld's and Voronoi's, in our DFT code", "by_charge": {"+6": {"is_settled": false, "nearest_atoms_Å": {"O": [1.8, 1.82, 1.86, 1.91, 1.95, 2.0]}, "largest_move_of_a_host_atom_Å": 1.14, "the_cell's_moment_μB": 0, "highest_filled_orbital": {"eV": -0.07, "percent_on_the_guest": 0}, "lowest_empty_orbital": {"eV": 5.09, "percent_on_the_guest": 47}}, "+5": {"is_settled": false, "nearest_atoms_Å": {"O": [1.85, 1.91, 1.92, 1.93, 1.96, 1.99]}, "largest_move_of_a_host_atom_Å": 0.88, "the_cell's_moment_μB": 1, "moment_on_the_guest_μB": 0.59, "highest_filled_orbital": {"eV": 2.08, "percent_on_the_guest": 45}, "lowest_empty_orbital": {"eV": 5.03, "percent_on_the_guest": 49}}, "+4": {"is_settled": false, "nearest_atoms_Å": {"O": [1.92, 1.96, 1.97, 1.98, 2.01, 2.03]}, "largest_move_of_a_host_atom_Å": 0.77, "the_cell's_moment_μB": 2, "moment_on_the_guest_μB": 1.22, "highest_filled_orbital": {"eV": 2.29, "percent_on_the_guest": 52}, "lowest_empty_orbital": {"eV": 5.18, "percent_on_the_guest": 47}}, "+2": {"is_settled": false, "nearest_atoms_Å": {"O": [2.03, 2.04, 2.08, 2.12, 2.17, 2.22, 2.31]}, "largest_move_of_a_host_atom_Å": 0.46, "the_cell's_moment_μB": 0, "highest_filled_orbital": {"eV": 2.48, "percent_on_the_guest": 45}, "lowest_empty_orbital": {"eV": 6.31, "percent_on_the_guest": 29}}, "+1": {"is_settled": false, "nearest_atoms_Å": {"O": [2.07, 2.09, 2.09, 2.1, 2.14, 2.19]}, "largest_move_of_a_host_atom_Å": 0.38, "the_cell's_moment_μB": 1, "moment_on_the_guest_μB": 0.62, "highest_filled_orbital": {"eV": 3.3, "percent_on_the_guest": 51}, "lowest_empty_orbital": {"eV": 5.95, "percent_on_the_guest": 29}}, "0": {"is_settled": false, "nearest_atoms_Å": {"O": [2.08, 2.12, 2.12, 2.13, 2.14, 2.22], "Hf": [2.56]}, "largest_move_of_a_host_atom_Å": 0.42, "the_cell's_moment_μB": 0, "highest_filled_orbital": {"eV": 3.94, "percent_on_the_guest": 44}, "lowest_empty_orbital": {"eV": 6.78, "percent_on_the_guest": 1}}}}}, "structure": {"host": {"relaxed_in": "r²SCAN", "relaxed_by": "our DFT code", "cell": {"a": 5.051, "b": 5.078, "c": 5.266, "beta": 90.03}, "sites": [["Hf", "2a", 0.2324, 0, 0.032], ["Zr", "2a", 0.234, 0.501, 0.4687], ["O", "2a", 0.0368, 0.2497, 0.7328], ["O", "2a", 0.0386, 0.7501, 0.7708], ["O", "2a", 0.428, 0.1385, 0.3663], ["O", "2a", 0.4337, 0.6431, 0.1328]], "starting_structure": "an ordered model of a disordered alloy, made by putting other elements into a structure from the Materials Project or the Crystallography Open Database and relaxing it with the learned potential PET-OMat"}, "defect_in_r²SCAN": {"supercell_vectors_Å": [[-0.005, 0.0, 10.532], [10.099, 0.0, 5.265], [-0.002, 10.155, 5.266]], "the_16_nearest_atoms_from_the_guest_by_charge_Å": {"+6, not settled": [["O", 1.08, -0.91, 1.14], ["O", -1.19, 0.84, 1.13], ["O", 1.21, 1.41, -0.1], ["O", -1.37, -1.34, -0.26], ["O", 0.97, -0.92, -1.44], ["O", -0.95, 0.93, -1.52], ["Zr", -0.01, -0.08, 2.92], ["Hf", 2.83, 0.06, -1.01], ["Hf", -2.83, 0.14, -1.01], ["Hf", -0.18, -2.8, -1.22], ["Hf", 0.15, 2.85, -1.33], ["O", -1.01, -1.81, 2.48], ["O", 1.41, 1.45, -2.55], ["O", 1.37, 1.41, 2.8], ["O", -0.99, -1.66, -2.85], ["Zr", 0.07, 0.13, -3.48]], "+5, not settled": [["O", 1.2, 1.43, 0.03], ["O", -1.35, -1.37, -0.19], ["O", 1.22, -0.97, 1.14], ["O", -1.38, 0.83, 1.1], ["O", 1.03, -0.94, -1.41], ["O", -0.97, 0.97, -1.48], ["Zr", 0.06, -0.03, 2.73], ["Hf", -2.82, 0.2, -0.83], ["Hf", 2.85, 0.02, -0.85], ["Hf", -0.14, -2.81, -1.13], ["Hf", 0.17, 2.86, -1.23], ["O", 1.4, 1.48, -2.44], ["O", -1.01, -1.78, 2.6], ["O", -0.94, -1.67, -2.76], ["Zr", 0.1, 0.14, -3.38], ["O", 1.47, 1.43, 2.94]], "+4, not settled": [["O", -0.89, 1.07, -1.35], ["O", -1.34, -1.41, 0.0], ["O", 1.35, -0.85, 1.12], ["O", 1.22, 1.55, 0.38], ["O", -1.42, 0.88, 1.2], ["O", 1.26, -0.85, -1.42], ["Zr", 0.22, 0.25, 2.65], ["Hf", 0.1, -2.65, -1.0], ["Hf", -2.77, 0.36, -0.54], ["Hf", 2.83, 0.26, -0.52], ["O", 1.54, 1.57, -2.15], ["Hf", 0.3, 2.98, -0.94], ["O", -0.78, -1.61, -2.6], ["Zr", 0.23, 0.26, -3.22], ["O", -0.8, -1.56, 2.77], ["O", 1.28, -3.47, 0.46]], "+2, not settled": [["O", 1.25, 1.11, 1.17], ["O", -1.15, 1.35, -1.05], ["O", 1.42, -1.47, -0.45], ["O", -1.2, -1.16, -1.32], ["O", -1.39, -1.18, 1.22], ["O", 1.43, 0.9, -1.47], ["O", -1.25, 1.29, 1.45], ["Hf", -2.67, 0.04, -0.03], ["Hf", -0.12, -2.67, 0.39], ["Zr", -0.17, 0.12, -2.76], ["Zr", -0.03, 0.06, 2.78], ["Hf", 2.79, 0.18, 0.08], ["Hf", -0.08, 2.78, 0.4], ["O", 0.89, -1.73, 2.11], ["O", 0.88, -1.67, -3.17], ["O", 1.54, 3.5, -0.54]], "+1, not settled": [["O", 1.36, -1.04, -1.19], ["O", -1.0, 1.23, 1.36], ["O", 1.31, 1.5, -0.65], ["O", -1.44, -1.53, -0.23], ["O", -1.35, 0.96, -1.38], ["O", 1.4, -0.98, 1.42], ["Hf", 0.26, 0.14, -2.57], ["Zr", 0.21, -2.56, 0.68], ["Zr", -2.62, 0.25, 0.37], ["Zr", 2.77, 0.18, 0.3], ["O", 1.56, 1.49, 1.96], ["Zr", 0.25, 2.86, 0.72], ["Hf", 0.22, 0.19, 2.96], ["O", -0.81, -1.6, 2.42], ["O", -0.81, -1.59, -2.93], ["O", -1.43, 3.53, -0.25]], "0, not settled": [["O", 1.38, -1.05, -1.16], ["O", 1.35, 1.49, -0.64], ["O", -1.35, 0.94, -1.36], ["O", -1.04, 1.23, 1.42], ["O", -1.45, -1.57, -0.21], ["O", 1.4, -1.0, 1.45], ["Hf", 0.27, 0.12, -2.53], ["Zr", -2.59, 0.2, 0.43], ["Zr", 0.19, -2.54, 0.74], ["Zr", 2.76, 0.18, 0.36], ["Zr", 0.26, 2.75, 0.76], ["Hf", 0.23, 0.17, 2.96], ["O", 1.62, 1.47, 2.04], ["O", -0.81, -1.66, 2.49], ["O", -0.81, -1.62, -2.88], ["O", -1.41, 3.5, -0.21]]}}}, "notes": {"on all the methods": ["Charges from +6 to 0 were calculated, in a supercell of 96 atoms whose images lie 10.5 Å apart. There, at one mean-value k-point, away from Γ, VASP relaxed 65 defect structures with PBEsol, and then, with r²SCAN, the best at each charge that the defect held. A relaxation stops, often at its first step in the second functional, once it is predicted to gain under 4 meV more in the first or 8 meV in the second (16 after its first step), and that gain is counted. One that runs out of steps may have up to 50 meV left. The size correction (after Kumagai and Oba) uses a static permittivity of 20 to 26 by axis.", "Only its likeliest places were calculated, so a lower one may have been missed.", "A guest that takes a host atom's site, and leaves that atom between the others, can count as this defect too, but the search often misses such forms. The values aren't compared with those of the two as separate defects, which may cost less.", "Only the nearest neighbours are listed, so longer bonds may be left out.", "Every value leaves out spin–orbit coupling, which in r²SCAN narrows the host's gap by 0.03 eV (1%). It is strong in the 5d shell of W, so any level or spin that involves that shell is less sure.", "The host was relaxed with its symmetry kept. On a coarser k-mesh that both codes took, VASP's gap with the supercell's PAW files differs from our DFT code's in HSE06 by −0.027 eV (−0.5%), and in DD-RSH-CAM by −0.045 eV (−0.7%). The conduction-band bottom is set by our DFT code's gap, so depths below it from VASP's cells would change by as much against VASP's own.", "DD-RSH-CAM's share of exact exchange comes from the electronic permittivity in r²SCAN, and wasn't made self-consistent. Fitted to the screening in the random-phase approximation on r²SCAN's bands, its inverse range is 1.51 Å⁻¹.", "The search can miss a lower structure. In the quickest 59 settled defects of a random sample, twelve further random starting structures at each charge that they held lowered the least energy at some Fermi level by over 0.1 eV in 8, in r²SCAN's first supercell, and by up to 1.3 eV (26% of that gap). This record's search had no such random structures.", "To scale any error here, 0.1 eV is 1.8% of this crystal's gap in HSE06. The tests and other runs of ours that the methods' notes cite mostly used earlier builds of the programs."], "on r²SCAN": ["The band edges are HSE06's, by our DFT code, 5.7 eV apart, with the top placed by VASP. Aligned by the mean electrostatic potential, HSE06's valence-band top lies 0.73 eV below r²SCAN's, and its conduction-band bottom 0.41 eV above r²SCAN's, whose gap is 4.57 eV with the supercell's settings. Unless it is said below, a deep level stays put while those edges move, so its depth changes by that edge's shift.", "The defect's levels aren't settled, since at a charge of +6 a rearrangement reached the far half of the cell. Started from the same rearrangement, the perfect supercell gains nothing that matters in PBEsol, so the rearrangement is the defect's own, and reaches too far for this cell.", "The study goes on without counting those runs of the defect, so none of the numbers below is settled. It takes more than one electron at once, but there the charge +3 lies 0.02 eV higher, so near that a negative U isn't shown. (+2/+1) lies 3.75 eV above the valence-band top and 1.96 eV below the conduction-band bottom. (+1/0) lies 4.11 eV above the valence-band top and 1.60 eV below the conduction-band bottom.", "At a charge of +4, with two unpaired electrons and 71% of the atoms' spin on one W, it has 6 O at 1.94 to 2.09 Å. At a charge of +5, with one unpaired electron and 64% of the atoms' spin on one W, it has 6 O at 1.86 to 2.01 Å, and one Zr atom has moved 0.9 Å away from it. At a charge of +2, it has 7 O at 2.04 to 2.31 Å. At a charge of +6, it has 6 O at 1.82 to 2.02 Å, and one Zr atom has moved 1.2 Å away from it. At a charge of +1, with one unpaired electron and 71% of the atoms' spin on one W, it has 6 O at 2.09 to 2.22 Å.", "Where the energy is below zero, the defect would form until it had moved the Fermi level.", "At a charge of +4 the defect can capture an electron from the conduction-band bottom, which frees 2.87 eV. Its luminescence isn't settled, since its levels aren't, so these numbers are only for information. The atoms then move, by 9.5 amu^½ Å in mass-weighted distance, and give 0.65 eV to phonons, so the emission peaks at 2.22 eV. Of that relaxation, 0.21 eV is the correction for the cell's size, mostly for the ions' polarisation beyond it. The motion and its forces are only those within the cell. By the forces that set off that motion, the phonons' mean energy is 77 meV, and so the Huang–Rhys factor is 8.4. That makes the band 0.53 eV wide at half its height in the cold, and 0.55 eV at 300 K. The two states' parabolas cross 1.9 eV up, which is the classical barrier to capture without light. Any error in HSE06's gap passes into these energies. This capture is at the level (+4/+3), 2.84 eV above the valence-band top and 2.87 eV below the conduction-band bottom. That isn't among the levels above, since the state at a charge of +3 misses being stable by 0.02 eV where it comes nearest. In that state, with one unpaired electron and 70% of the atoms' spin on one W, it has 7 O at 1.99 to 2.25 Å.", "At a charge of +6 at least one starting structure didn't settle, or moved atoms too far out for this cell, and is left out. Where W has a partly filled d or f shell, its levels are less sure, since r²SCAN misplaces such a shell. No run was made at a negative charge, since the search stops where PBEsol shows no level of the defect's own for more electrons, so such a state isn't ruled out. At a charge of +6 the correction for the cell's size is 3.2 eV. It takes the charge as a point, and hasn't been tested here at so high a charge, so what rests on that state is less sure than usual.", "These further numbers aren't settled. Another state at a charge of +6 isn't counted, since a rearrangement reached the far half of the cell. If it is counted, then by r²SCAN's own states, at +6, +5, +4, +3, +2, +1 and 0, (+6/+2) lies 2.68 eV below the conduction-band bottom. The formation energy in mid-gap is then 4.88 eV, under the conditions of growth that favour the defect most.", "The chemical potentials rest on energies at 0 K in r²SCAN, by our DFT code, of the elements, the host and any competing phases, each relaxed within its symmetry and searched for lower magnetic states in small cells. Those phases were picked from lists of known and predicted crystals by earlier calculations and learned potentials' estimates, so one may have been missed. Unmeasured cells that seem to be only the host with a little of the guest weren't counted."], "on HSE06": ["The defect's levels aren't settled, since at a charge of +6 a rearrangement reached the far half of the cell. Started from the same rearrangement, the perfect supercell gains nothing that matters in PBEsol, so the rearrangement is the defect's own, and reaches too far for this cell. The study goes on without counting those runs of the defect, so none of the numbers below is settled.", "Our DFT code then relaxed the perfect cell and ten of the defect's structures in HSE06, on the same lattice. The perfect cell's atoms moved by up to 0.02 Å, which gained 0.13 eV, and the defect's structures were given the same moves beforehand. The valence-band top and the gap of 5.74 eV are HSE06's by our DFT code for the crystal's own cell, whose atoms were relaxed likewise, but on a k-mesh and with its symmetry kept. That widened the gap by 0.03 eV.", "At each structure's end our DFT code searched for a lower electronic state, with the net spin free. The atoms were held in that search, so it can miss a state that is lower only once they have moved. For the states that count it found none more than 0.03 eV lower.", "At a charge of +4 the defect was also relaxed from the structure and spin that it has in DD-RSH-CAM, which gave the state that counts, whose gain on relaxing is from there.", "It takes more than one electron at once (negative U), and there the charge +3 lies 0.20 eV higher. (+2/+1) lies 3.72 eV above the valence-band top and 2.01 eV below the conduction-band bottom. (+1/0) lies 4.24 eV above the valence-band top and 1.50 eV below the conduction-band bottom.", "At a charge of +4, with two unpaired electrons and 59% of the atoms' spin on one W, it has 6 O at 1.92 to 2.04 Å, and 4 O atoms have moved 0.6 to 0.8 Å off their sites. At a charge of +5, with one unpaired electron and 55% of the atoms' spin on one W, it has 6 O at 1.85 to 2.00 Å, and 3 O atoms have moved 0.8 to 0.9 Å off their sites. At a charge of +6, it has 6 O at 1.81 to 2.01 Å, and one Zr atom has moved 1.2 Å away from it. At a charge of +2, it has 7 O at 2.03 to 2.31 Å. At a charge of +1, with one unpaired electron and 59% of the atoms' spin on one W, it has 6 O at 2.07 to 2.20 Å.", "The defect's own relaxation in HSE06 gained 0.07 eV at +6, 0.05 eV at +5, 0.08 eV at +4, 0.03 eV at +3, 0.03 eV at +2, 0.03 eV at +1 and 0.03 eV at 0.", "At a charge of +3 the defect can capture an electron from the conduction-band bottom, which frees 2.87 eV. Its luminescence isn't settled, since its levels aren't, so these numbers are only for information. The atoms then move, by 7.3 amu^½ Å in mass-weighted distance, and give 1.08 eV to phonons, so the emission peaks at 1.79 eV. Of that relaxation, 0.25 eV is the correction for the cell's size, mostly for the ions' polarisation beyond it. The motion and its forces are only those within the cell. By the forces that set off that motion, the phonons' mean energy is 53 meV, and so the Huang–Rhys factor is 20. That makes the band 0.56 eV wide at half its height in the cold, and 0.64 eV at 300 K. The two states' parabolas cross 0.75 eV up, which is the classical barrier to capture without light. Any error in HSE06's gap passes into these energies. This capture is at the level (+3/+2), 2.87 eV above the valence-band top and 2.87 eV below the conduction-band bottom. That isn't among the levels above, since the state at a charge of +3 misses being stable by 0.20 eV where it comes nearest. In that state, with one unpaired electron and 58% of the atoms' spin on one W, it has 7 O at 1.97 to 2.26 Å.", "At a charge of +6 at least one starting structure didn't settle, or moved atoms too far out for this cell, and is left out. Where W has a partly filled d or f shell, its levels are less sure, since its starting structures and spins come from semilocal functionals, and a hybrid too can misplace such a shell. No run was made at a negative charge, since the search stops where PBEsol shows no level of the defect's own for more electrons, so such a state isn't ruled out. At a charge of +6 the correction for the cell's size is 2.3 eV. It takes the charge as a point, and hasn't been tested here at so high a charge, so what rests on that state is less sure than usual.", "These further numbers aren't settled. Another state at a charge of +6 isn't counted, since a rearrangement reached the far half of the cell before the hybrid's own relaxation. If it is counted, then by HSE06's own states, at +6, +5, +4, +3, +2, +1 and 0, (+6/+2) lies 2.60 eV below the conduction-band bottom."], "on DD-RSH-CAM": ["The defect's levels aren't settled, since at a charge of +6 a rearrangement reached the far half of the cell. Started from the same rearrangement, the perfect supercell gains nothing that matters in PBEsol, so the rearrangement is the defect's own, and reaches too far for this cell. The study goes on without counting those runs of the defect, so none of the numbers below is settled.", "Our DFT code then relaxed the perfect cell and ten of the defect's structures in DD-RSH-CAM, on the same lattice. The perfect cell's atoms moved by up to 0.06 Å, which gained 0.25 eV, and the defect's structures were given the same moves beforehand. The valence-band top and the gap of 6.72 eV are DD-RSH-CAM's by our DFT code for the crystal's own cell, whose atoms were relaxed likewise, but on a k-mesh and with its symmetry kept. That widened the gap by 0.06 eV. DD-RSH-CAM's share of exact exchange falls from 100% at short range to 20% at long range, which is the inverse of the crystal's electronic permittivity, and is half way between at 0.3 Å. Where a band edge is made of d levels whose shell isn't full, DD-RSH-CAM's gap can be far too wide: by 1 to 3 eV in the monoxides from MnO to NiO (Liu et al., 2020, J. Phys.: Condens. Matter 32, 015502). In our tests it is 0.7 eV too wide in TiO₂, whose shell is empty, and in LiCoO₂, whose cobalt has no moment, it is 6.5 eV where HSE06 gives 4.2.", "At each structure's end our DFT code searched for a lower electronic state, with the net spin free. The atoms were held in that search, so it can miss a state that is lower only once they have moved. For the states that count it found none more than 0.03 eV lower.", "At a charge of +4 the defect was also relaxed from the structure and spin that it has in HSE06, which gave no clearly lower state that it holds tightly.", "It takes more than one electron at once (negative U), and there the charge +3 lies 0.29 eV higher. (+2/+1) lies 4.28 eV above the valence-band top and 2.44 eV below the conduction-band bottom. (+1/0) lies 4.92 eV above the valence-band top and 1.80 eV below the conduction-band bottom.", "That puts (+6/+5) 3.37 eV, (+5/+4) 2.98 eV, (+4/+2) 2.89 eV, (+2/+1) 1.96 eV and (+1/0) 1.60 eV below HSE06's conduction-band bottom.", "At a charge of +4, with two unpaired electrons and 61% of the atoms' spin on one W, it has 6 O at 1.92 to 2.03 Å, and one Zr atom has moved 0.8 Å away from it. At a charge of +5, with one unpaired electron and 58% of the atoms' spin on one W, it has 6 O at 1.85 to 1.99 Å, and one Zr atom has moved 0.9 Å away from it. At a charge of +6, it has 6 O at 1.80 to 2.00 Å, and one Zr atom has moved 1.1 Å away from it. At a charge of +2, it has 7 O at 2.03 to 2.31 Å. At a charge of +1, with one unpaired electron and 62% of the atoms' spin on one W, it has 6 O at 2.07 to 2.19 Å.", "The defect's own relaxation in DD-RSH-CAM gained 0.30 eV at +6, 0.22 eV at +5, 0.32 eV at +4, 0.10 eV at +3, 0.06 eV at +2, 0.12 eV at +1 and 0.13 eV at 0.", "At a charge of +2 the defect can capture a hole from the valence-band top, which frees 3.52 eV. Its luminescence isn't settled, since its levels aren't, so these numbers are only for information. The atoms then move, by 7.1 amu^½ Å in mass-weighted distance, and give 1.11 eV to phonons, so the emission peaks at 2.40 eV. Of that relaxation, 0.40 eV is the correction for the cell's size, mostly for the ions' polarisation beyond it. The motion and its forces are only those within the cell. By the forces that set off that motion, the phonons' mean energy is 58 meV, and so the Huang–Rhys factor is 19. That makes the band 0.60 eV wide at half its height in the cold, and 0.67 eV at 300 K. The two states' parabolas cross 1.3 eV up, which is the classical barrier to capture without light. Any error in DD-RSH-CAM's gap passes into these energies. This capture is at the level (+3/+2), 3.52 eV above the valence-band top and 3.20 eV below the conduction-band bottom. That isn't among the levels above, since the state at a charge of +3 misses being stable by 0.29 eV where it comes nearest. In that state, with one unpaired electron and 61% of the atoms' spin on one W, it has 7 O at 1.97 to 2.27 Å.", "At a charge of +6 at least one starting structure didn't settle, or moved atoms too far out for this cell, and is left out. Where W has a partly filled d or f shell, its levels are less sure, since its starting structures and spins come from semilocal functionals, and a hybrid too can misplace such a shell. No run was made at a negative charge, since the search stops where PBEsol shows no level of the defect's own for more electrons, so such a state isn't ruled out. At a charge of +6 the correction for the cell's size is 2.3 eV. It takes the charge as a point, and hasn't been tested here at so high a charge, so what rests on that state is less sure than usual.", "These further numbers aren't settled. Another state at a charge of +6 isn't counted, since a rearrangement reached the far half of the cell before the hybrid's own relaxation. If it is counted, then by DD-RSH-CAM's own states, at +6, +5, +4, +3, +2, +1 and 0, (+6/+4) lies 2.98 eV below the conduction-band bottom."]}, "run_times": ["HSE06 single point, with a search for lower states, in our DFT code, 2 runs (96 to 97 atoms): 541 to 774 s each on 8 vCPUs (AMD EPYC, Intel Xeon).", "HSE06 relaxation, with a search for lower states, in our DFT code, 11 runs (96 to 97 atoms): 505 to 6,672 s each on 8 vCPUs (AMD EPYC, Intel Xeon).", "HSE06 band edges of the host in our DFT code (12 atoms): 17 s on 16 vCPUs (AMD EPYC).", "HSE06 relaxation of the host's own cell in our DFT code (12 atoms): 60 s on 8 vCPUs (Intel Xeon).", "HSE06 band edges of the host in our DFT code (12 atoms): 54 s on 8 vCPUs (Intel Xeon).", "DD-RSH-CAM single point, with a search for lower states, in our DFT code, 2 runs (96 to 97 atoms): 1,252 to 3,378 s each on 8 vCPUs (AMD EPYC, Intel Xeon).", "DD-RSH-CAM relaxation, with a search for lower states, in our DFT code, 12 runs (96 to 97 atoms): 1,147 to 11,853 s each on 8 vCPUs (AMD EPYC, Intel Xeon).", "DD-RSH-CAM band edges of the host in our DFT code (12 atoms): 31 s on 16 vCPUs (AMD EPYC).", "DD-RSH-CAM relaxation of the host's own cell in our DFT code (12 atoms): 119 s on 8 vCPUs (AMD EPYC).", "DD-RSH-CAM band edges of the host in our DFT code (12 atoms): 67 s on 8 vCPUs (AMD EPYC)."]}